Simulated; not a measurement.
{"formula": "Co3Sn2", "space_group": "R-3m", "property": "Mössbauer parameters", "of": {"nucleus": "119Sn"}, "method": {"name": "r²SCAN", "program": "dft", "known_error": "These runs use the DFT code's usual PAW data, as the ground state did."}, "notes": ["The parameters are for atoms at rest. Velocities are for the γ ray of 23.87 keV. The splitting has the sign of eQVzz, for the excited level's tabulated quadrupole moment Q of −132 mb (Stone, IAEA, INDC(NDS)-0833, 2021). A site's number counts its element's sites in the structure's order.", "The hyperfine field rests on the calculated magnetic order, leaves out its orbital and dipolar parts, and isn't given as a value. At Sb in Pd₂MnSb it was 15% too large (Phys. Rev. C 13, OSTI 7362589).", "The isomer shift is against CaSnO₃ or SnO₂, from the density at the nucleus by a straight line that is fitted to the measured shifts of 27 sites. How well it ranks similar crystals hasn't been tested.", "Spin–orbit coupling is left out, which can move the gradients at and beside Sn. In our tests it moved some heavy elements' by next to nothing, and Bi's in Bi₂Se₃ by over half.", "The gradients are those of the magnetic state, whose order, uneven filling of the orbitals or slight distortion can give a site a gradient or an asymmetry that the structure's symmetry forbids.", "The remaining notes are on the crystal's structure and ground state.", "r²SCAN puts the magnetic metals Cr, Fe and Co too low in energy beside many of their compounds, so one that has been made can seem unstable, most of all where that element is among its competing phases. r²SCAN puts grey tin, the reference for Sn, about 0.1 eV per atom too far below white tin, the metal (against the real difference in Mehl et al., arXiv:2010.07168). So a metal's formation energy can be about 0.1 eV too high for each Sn atom, as our fit to measured intermetallics also finds, with a wide scatter. That changes its energy above the hull only where elemental Sn is a competing phase.", "r²SCAN can give a metal moments that are too large, or that the real one lacks, and can choose the wrong order."], "caution": "The crystal's structure or ground state is in some doubt; see the notes after the results.", "structure": {"cell": {"a": 5.304, "c": 19.404}, "sites": [["Co", "18h", 0.1627, 0.8373, 0.4462], ["Sn", "6c", 0, 0, 0.1055], ["Sn", "6c", 0, 0, 0.3331]], "relaxed_in": "r²SCAN", "starting_structure": "a guess, made by putting other elements into another crystal's structure, and relaxing or resizing it with learned potentials"}, "values": {"sites": {"Sn1": {"isomer_shift_mm_per_s": 1.68, "quadrupole_splitting_mm_per_s": -1.28, "Vzz_1e21_V_per_m2": 15.4, "asymmetry": 0, "Vzz_axis": "along c", "contact_hyperfine_field_T": null}, "Sn2": {"isomer_shift_mm_per_s": 1.82, "quadrupole_splitting_mm_per_s": 1.9, "Vzz_1e21_V_per_m2": -22.9, "asymmetry": 0, "Vzz_axis": "along c", "contact_hyperfine_field_T": null}}, "mean_isomer_shift_mm_per_s": 1.75}, "ground_state": {"method": "r²SCAN", "program": "dft", "energy_above_hull_meV_per_atom": 111, "magnetic_order": "ferromagnetic", "kind_of_order_is_decided_in_this_method": false}, "notes_on_the_results": {"notes": ["At Sn1 the calculation gives a contact hyperfine field of +44.5 T, counted as positive along the crystal's net spin moment.", "At Sn2 the calculation gives a contact hyperfine field of +24.5 T, counted as positive along the crystal's net spin moment.", "By Löwdin's projections in the DFT code, Sn1's valence shell holds 1.52 s and 3.01 p electrons, of which the p orbital along the axis of Vzz holds 0.90 electrons, and the two across it 1.05 each on average; Sn2's valence shell holds 1.48 s and 2.90 p electrons, of which the p orbital along the axis of Vzz holds 1.17 electrons, and the two across it 0.87 each on average. These counts move charge from anions to cations, so they compare only between sites with like neighbours, and to about 0.03 electron. In our tests such counts followed large changes of a gradient, but not always those of about 10%. In a few test crystals an s electron was worth about +3.6 mm/s of shift, and a p electron −0.4.", "The remaining notes are on the crystal's structure and ground state.", "Another structure of this formula, one from the Materials Project in space group Pnma, lies 14 meV per atom below the crystal.", "The magnetic order is undecided, since the lowest states are too close to rank with confidence."]}, "run_times": {"this_property": ["r²SCAN single point with electric field gradients (10 atoms, 2,560 k-points, spin-polarised): 61 s on 16 vCPUs (Intel Xeon).", "r²SCAN single point with electric field gradients on a coarser k-mesh as a check (10 atoms, 1,372 k-points, spin-polarised): 3.1 min on 16 vCPUs (Intel Xeon).", "r²SCAN single point (10 atoms, 784 k-points, spin-polarised): 4.5 min on 16 vCPUs (AMD EPYC).", "Together these used 2.3 vCPU-hours."]}}